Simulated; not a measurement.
{"formula": "AgAl4", "space_group": "Immm", "property": "plasma frequency and Fermi velocity", "method": {"name": "r²SCAN", "program": "The DFT code and BoltzTraP2 26.3.1", "known_error": "In our tests on 28 metals, its plasma frequencies missed the measured ones by 13% in the median and were mostly too high, most of all in the magnets Fe and FeSn, at 1.7 and 2.6 times the measured."}, "notes": ["BoltzTraP2 interpolated the bands from 2856 irreducible k-points. The sums over the Fermi surface are at 300 K, without spin–orbit coupling. The plasma frequency is Drude's, unscreened. All electrons are taken to have one mean free path λ, which isn't calculated. Correlations that make electrons heavier are left out."], "caution": "The crystal's structure or ground state is in some doubt; see the notes after the results.", "values": {"plasma_frequency_eV": 9.69, "rms_fermi_velocity_1e5_m_per_s": 13.3, "resistivity_times_mean_free_path_1e-16_ohm_m2": 7.21, "lowest_plasma_frequency_eV": 8.79, "highest_plasma_frequency_eV": 10.53, "resistivity_times_mean_free_path_along_best_axis_1e-16_ohm_m2": 6.08, "resistivity_times_mean_free_path_along_worst_axis_1e-16_ohm_m2": 8.5}, "structure": {"cell": {"a": 2.823, "b": 4.059, "c": 14.217}, "sites": [["Ag", "2a", 0, 0, 0], ["Al", "4i", 0, 0, 0.2019], ["Al", "4i", 0, 0, 0.3981]], "relaxed_in": "r²SCAN", "starting_structure": "a calculated one from the Alexandria database"}, "ground_state": {"method": "r²SCAN", "program": "dft", "energy_above_hull_meV_per_atom": 48, "magnetic_order": "none"}, "notes_on_the_results": {"notes": ["The plasma frequency is 10.53 eV along b, 9.69 along c and 8.79 along a, with a root mean square of 9.69. On their own k-mesh, these sums have 0.33 states per eV and atom at the Fermi level.", "The resistivity times λ is 6.08 × 10⁻¹⁶ Ω m² along b, 7.46 along c and 8.50 along a, with a harmonic mean of 7.21.", "The remaining notes are on the crystal's structure and ground state.", "Another structure of this formula, one from Alexandria in space group R-3m, lies 37 meV per atom below the crystal."]}, "run_times": {"this_property": ["r²SCAN single point with band energies, 5 runs (5 atoms, 560 k-points): from 6 s (bands at 176 k-points) to 8 s (bands at 320 k-points) on 4 vCPUs (AMD EPYC), summing to 36 s.", "r²SCAN single point with band energies, 3 runs (5 atoms, 560 k-points): from 4 s (bands at 1,428 k-points) to 7 s (bands at 1,104 k-points) on 16 vCPUs, summing to 16 s.", "BoltzTraP2, band interpolation and Boltzmann transport, 4 runs (5 atoms, 6 bands): from 14 s (176 irreducible k-points) to 47 s (2,856 irreducible k-points) on 4 vCPUs (Intel Xeon), summing to 92 s.", "Together these used 13 vCPU-minutes."]}}